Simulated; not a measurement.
{"formula": "NaLiSe", "space_group": "Pnma", "property": "Seebeck coefficient against doping and temperature", "of": {"carriers": "electrons"}, "method": {"name": "Boltzmann equation at a constant relaxation time, on r²SCAN's bands with spin–orbit coupling", "program": "The DFT code and BoltzTraP2 26.3.1", "known_error": "In our only tests with gaps over 1 eV in r²SCAN, on three oxides and TiCoSb, whose gaps reach 2.2 eV, it fell short of all 14 measured coefficients, typically by a third."}, "notes": ["BoltzTraP2 interpolated the bands from 102 k-points that symmetry leaves distinct, and misses further points near the edges by about 1 meV.", "Each mass is that of one parabolic band with as many electrons and the same conductivity or Seebeck coefficient.", "The values without an axis are for grains of all orientations side by side.", "While one sign of carrier conducts, the coefficient depends on how the relaxation time changes with energy, and not on its length. The second set of values has scattering in proportion to the density of states, which in doped crystals missed measurements by more, nearly always falling short, and sometimes had the wrong sign.", "The highest power factor is sought among the dopings of 10¹⁷ to 10²¹ per cm³ that give the coefficient the carriers' own sign, and leave the Fermi level within 0.5 eV of the gap.", "Doping only moves the Fermi level in the static crystal's bands, which is crude at 10²¹ per cm³. Phonon drag and polarons are left out, and whether the crystal can be so doped or so heated isn't calculated.", "The remaining notes are on the crystal's structure and ground state.", "The gap in r²SCAN is typically 20 to 30% too narrow, by our tests."], "caution": "Some of these results are doubtful; see the notes after them.", "structure": {"cell": {"a": 7.143, "b": 4.241, "c": 7.718}, "sites": [["Na", "4c", 0.0149, 0.25, 0.1833], ["Li", "4c", 0.1428, 0.25, 0.5715], ["Se", "4c", 0.2777, 0.25, 0.8926]], "relaxed_in": "r²SCAN", "starting_structure": "a calculated one from the Materials Project"}, "values": {"net_doping_per_cm3": [1e+18, 1e+19, 1e+20, 1e+21], "seebeck_coefficient_microvolt_per_K": {"300 K": [-322, -142, -38, null], "600 K": [-412, -221, -75, null], "900 K": [-466, -272, -107, null]}, "seebeck_coefficient_with_scattering_by_density_of_states_microvolt_per_K": {"300 K": [-272, -104, -18, null], "600 K": [-360, -173, -39, null], "900 K": [-411, -218, -61, null]}, "seebeck_coefficient_by_axis_microvolt_per_K": {"a": {"300 K": [-321, -142, -38, null], "600 K": [-411, -220, -74, null], "900 K": [-465, -271, -105, null]}, "b": {"300 K": [-322, -142, -38, null], "600 K": [-412, -221, -75, null], "900 K": [-466, -272, -108, null]}, "c": {"300 K": [-322, -143, -39, null], "600 K": [-412, -222, -76, null], "900 K": [-468, -273, -109, null]}}, "conductivity_over_relaxation_time_1e18_per_ohm_m_s": {"300 K": [0.1, 1.0, 8.8, null], "600 K": [0.099, 0.98, 8.6, null], "900 K": [0.094, 0.93, 8.3, null]}, "conductivity_over_relaxation_time_by_axis_1e18_per_ohm_m_s": {"a": {"300 K": [0.11, 1.0, 8.7, null], "600 K": [0.1, 0.98, 8.5, null], "900 K": [0.094, 0.93, 8.2, null]}, "b": {"300 K": [0.1, 0.99, 8.5, null], "600 K": [0.096, 0.95, 8.3, null], "900 K": [0.091, 0.9, 8.1, null]}, "c": {"300 K": [0.11, 1.0, 9.1, null], "600 K": [0.1, 1.0, 9.0, null], "900 K": [0.097, 0.96, 8.7, null]}}, "fermi_level_above_the_conduction_band_bottom_eV": {"300 K": [-0.03, 0.05, 0.27, null], "600 K": [-0.12, 0.02, 0.26, null], "900 K": [-0.23, -0.04, 0.25, null]}, "conductivity_mass_in_electron_masses": {"300 K": [0.27, 0.28, 0.32, null], "600 K": [0.28, 0.29, 0.33, null], "900 K": [0.3, 0.3, 0.34, null]}, "seebeck_mass_in_electron_masses": {"300 K": [0.26, 0.26, 0.28, null], "600 K": [0.27, 0.27, 0.28, null], "900 K": [0.27, 0.27, 0.28, null]}, "highest_power_factor_over_relaxation_time_1e10_W_per_m_K2_s": {"300 K": 2.1, "600 K": 5.6, "900 K": 10}, "doping_at_that_power_factor_per_cm3": {"300 K": 1e+19, "600 K": 3e+19, "900 K": 6e+19}, "seebeck_coefficient_at_that_power_factor_microvolt_per_K": {"300 K": -130, "600 K": -135, "900 K": -140}, "gap_of_these_bands_eV": 3.19}, "ground_state": {"method": "r²SCAN", "program": "dft", "energy_above_hull_meV_per_atom": 0, "magnetic_order": "none"}, "notes_on_the_results": {"notes": ["The bands have a gap of 3.19 eV, against a gap of 3.28 eV without spin–orbit coupling.", "Within 0.3 eV of their bottom, the conduction bands have minima at Γ (one valley).", "A null Seebeck coefficient at one doping is where the Fermi level would lie over 0.5 eV beyond the gap, which wasn't calculated."]}, "run_times": {"this_property": ["r²SCAN+SOC single point with band energies, 3 runs (12 atoms, 54 k-points): from 10 s (bands at 30 k-points) to 15 s (bands at 52 k-points) on 16 vCPUs (AMD EPYC), summing to 39 s.", "BoltzTraP2, band interpolation and Boltzmann transport (12 atoms, 10 bands, 102 irreducible k-points): 3 s on 4 vCPUs (AMD EPYC).", "BoltzTraP2, band interpolation and search for valleys (12 atoms, 10 bands, 102 irreducible k-points): 2 s on 4 vCPUs (AMD EPYC).", "Together these used 11 vCPU-minutes."]}}